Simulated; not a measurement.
{"formula": "Ti12Sn3Bi", "space_group": "Pmmm", "property": "electric field gradients and quadrupole couplings", "method": {"name": "r²SCAN", "program": "dft", "known_error": "In our tests on 74 crystals, none a known magnet or with a U, 83 quadrupole couplings lay typically 10% from the measured ones, but small ones can be far off, and in four salts with nearly degenerate d orbitals Fe's Mössbauer splittings were mostly 1.6 to 3 times too large."}, "notes": ["The gradients are for atoms at rest. Vzz is the tensor's principal value of largest size. A coupling is the size of eQVzz/h, for the isotope's tabulated quadrupole moment Q (Stone, IAEA, INDC(NDS)-0833, 2021, and for Bi arXiv:2503.19488). A site's number counts its element's sites in the structure's order. The gradients are calculated with harder PAW data than usual, which can change the gradients at elements other than Bi by about a tenth.", "Spin–orbit coupling is left out, which can move the gradients at and beside Sn and Bi. In our tests it moved some heavy elements' by next to nothing, and Bi's in Bi₂Se₃ by over half.", "The gradients are those of the magnetic state, whose order, uneven filling of the orbitals or slight distortion can give a site a gradient or an asymmetry that the structure's symmetry forbids. Where it makes a site's atoms differ, the largest is given. An NQR line leaves out the hyperfine field of that order, which would split it.", "The remaining notes are on the crystal's structure and ground state.", "r²SCAN can give a metal moments that are too large, or that the real one lacks, and can choose the wrong order."], "caution": "Some of these results are doubtful; see the notes after them.", "structure": {"cell": {"a": 5.281, "b": 5.282, "c": 10.566}, "sites": [["Ti", "2i", 0.2505, 0, 0], ["Ti", "2j", 0.2444, 0, 0.5], ["Ti", "2r", 0, 0.5, 0.1252], ["Ti", "2r", 0, 0.5, 0.3731], ["Ti", "4v", 0.5, 0.2477, 0.2468], ["Sn", "1f", 0.5, 0.5, 0], ["Sn", "2q", 0, 0, 0.2499], ["Bi", "1h", 0.5, 0.5, 0.5]], "relaxed_in": "r²SCAN", "starting_structure": "a calculated one from the Alexandria database"}, "values": {"sites": {"Ti1": {"Vzz_1e21_V_per_m2": -0.74, "asymmetry": 0.11, "isotope": "49Ti", "quadrupole_coupling_size_MHz": 4.44, "highest_NQR_line_MHz": 0.949}, "Ti2": {"Vzz_1e21_V_per_m2": 1.52, "asymmetry": 0.81, "isotope": "49Ti", "quadrupole_coupling_size_MHz": 9.07, "highest_NQR_line_MHz": 1.81}, "Ti3": {"Vzz_1e21_V_per_m2": -0.73, "asymmetry": 0.13, "isotope": "49Ti", "quadrupole_coupling_size_MHz": 4.36, "highest_NQR_line_MHz": 0.933}, "Ti4": {"Vzz_1e21_V_per_m2": 1.56, "asymmetry": 0.87, "isotope": "49Ti", "quadrupole_coupling_size_MHz": 9.29, "highest_NQR_line_MHz": 1.83}, "Ti5": {"Vzz_1e21_V_per_m2": -1.18, "asymmetry": 0.9, "isotope": "49Ti", "quadrupole_coupling_size_MHz": 7.02, "highest_NQR_line_MHz": 1.37}, "Sn1": {"Vzz_1e21_V_per_m2": -1.04, "asymmetry": 0.39}, "Sn2": {"Vzz_1e21_V_per_m2": -0.1, "asymmetry": 0.19}, "Bi": {"Vzz_1e21_V_per_m2": 3.39, "asymmetry": 0.29, "Vzz_axis": "along c", "isotope": "209Bi", "quadrupole_coupling_size_MHz": 34.6, "highest_NQR_line_MHz": 5.73}}}, "ground_state": {"method": "r²SCAN", "program": "dft", "energy_above_hull_meV_per_atom": 2, "magnetic_order": "ferromagnetic"}, "notes_on_the_results": {"notes": ["By Löwdin's projections, Bi's p orbital along the axis of Vzz holds 1.30 electrons, and the two across it 1.31 each on average. These counts move charge from anions to cations, so they compare only between sites with like neighbours, and to about 0.03 electron. In our tests an imbalance of under 0.2 electron followed the gradient poorly.", "At Ti1, Ti2, Ti3, Ti4, Ti5, Sn1 and Sn2, a coarser mesh of k-points may change the gradient by up to a quarter, or by 0.04 × 10²¹ V/m² where it is small.", "Where the asymmetry is near 1, Vzz's sign and axis say little."]}, "run_times": {"this_property": ["r²SCAN single point with electric field gradients, with its SCF unconverged, 4 runs (16 atoms, spin-polarised, 800 eV cutoff): from 8.0 min (294 k-points) to 34 min (648 k-points) on 16 vCPUs (AMD EPYC), summing to 77 min.", "r²SCAN single point with electric field gradients, 2 runs (16 atoms, spin-polarised, 800 eV cutoff): 9.7 min (294 k-points) and 21 min (648 k-points) on 32 vCPUs.", "r²SCAN single point (16 atoms, 384 k-points, spin-polarised): 6.0 min on 32 vCPUs (AMD EPYC).", "Together these used 40 vCPU-hours."]}}